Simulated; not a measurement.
{"formula": "SrSnOSe", "space_group": "Pnma", "property": "electric field gradients and quadrupole couplings", "method": {"name": "r²SCAN+rVV10", "program": "dft", "known_error": "In our tests on 74 crystals, 83 quadrupole couplings of various elements lay typically 10% from the measured ones, and within 25% four times in five, though small ones can be far off."}, "notes": ["The gradients are for atoms at rest. Vzz is the tensor's principal value of largest size. A coupling is the size of eQVzz/h, for the isotope's tabulated quadrupole moment Q (Stone, IAEA, INDC(NDS)-0833, 2021).", "Spin–orbit coupling is left out, which can move the gradients at and beside Sn. In our tests it moved some heavy elements' by next to nothing, and Bi's in Bi₂Se₃ by over half.", "The remaining notes are on the crystal's structure and ground state.", "The gap in r²SCAN+rVV10 is typically 20 to 30% too narrow, by our tests."], "structure": {"cell": {"a": 7.417, "b": 3.99, "c": 12.97}, "sites": [["Sr", "4c", 0.1883, 0.25, 0.0623], ["Sn", "4c", 0.1815, 0.25, 0.7917], ["O", "4c", 0.4944, 0.25, 0.5951], ["Se", "4c", 0.123, 0.25, 0.3866]], "relaxed_in": "r²SCAN+rVV10", "starting_structure": "a calculated one from the Open Quantum Materials Database"}, "values": {"sites": {"Sr": {"Vzz_1e21_V_per_m2": 5.87, "asymmetry": 0.43, "isotope": "87Sr", "quadrupole_coupling_size_MHz": 43.3, "highest_NQR_line_MHz": 7.11}, "Sn": {"Vzz_1e21_V_per_m2": -27.4, "asymmetry": 0.09}, "O": {"Vzz_1e21_V_per_m2": 6.28, "asymmetry": 0.0, "Vzz_axis": "towards a neighbouring Sn", "isotope": "17O", "quadrupole_coupling_size_MHz": 3.88, "highest_NQR_line_MHz": 1.17}, "Se": {"Vzz_1e21_V_per_m2": -14.1, "asymmetry": 0.29}}}, "ground_state": {"method": "r²SCAN+rVV10", "program": "dft", "energy_above_hull_meV_per_atom": 116, "magnetic_order": "none"}, "notes_on_the_results": {"notes": ["Among the atoms of O, Vzz lies along 2 different directions.", "By Löwdin's projections, O's p orbital along the axis of Vzz holds 1.55 electrons, and the two across it 1.73 each on average. These counts move charge from anions to cations, so they compare only between sites with like neighbours, and to about 0.03 electron. In our tests an imbalance of under 0.2 electron followed the gradient poorly."]}, "run_times": {"this_property": ["r²SCAN+rVV10 single point with electric field gradients (16 atoms, 112 k-points): 12 s on 16 vCPUs (AMD EPYC).", "r²SCAN+rVV10 single point (16 atoms, 112 k-points): 18 s on 16 vCPUs (Intel Xeon).", "Together these used 8.0 vCPU-minutes."]}}